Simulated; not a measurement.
{"material": "amorphous Al₃₈Hf₃₇Si₂₅ oxide", "family": "amorphous high-κ oxides", "design": {"base": "Hf", "second": "Si", "second_percent": 25, "third": "Al", "third_percent": 38, "fourth": null, "fourth_percent": 0, "nitrogen": 0}, "nominal_atomic_percent": {"Al": 13.52, "Hf": 13.17, "O": 64.41, "Si": 8.9}, "method": "One cell of this glass, which learned potentials quenched from the melt and DFT then relaxed. One cell's values scatter about the glass's. Springs kept the hot anions from pairing. So fast a quench leaves more disorder than a real glass has, and the composition may really crystallise or unmix. VASP then calculated the cells in r²SCAN+rVV10 at one k-point, without spin. A cell counts as relaxed if no force is over 0.15 eV/Å. A learned potential proposes how the ions follow a strain or a field, and directions in which it slides are pinned. That can leave one cell's modulus a fifth too high. The moduli are Voigt's averages, an upper bound. Neighbours are counted within 1.32 times the cation's usual distance to its three nearest anions, and their means are over the cations. The mean bond length averages each kind of bond's median. The formation energy is from the elements' crystals and molecules, whose runs had their own cutoff and k-meshes, with no correction. The electrons' responses are plain r²SCAN's. The spectrum is of independent electrons on a finer mesh, with the empty bands raised by HSE06's shift. Tauc's line is fitted where α is 30,000 to 200,000 per cm, and no gap is given where it ends well below the cells' lowest transitions. The index is at 633 nm, from ε∞ in a finite field, with that spectrum's dispersion.", "check_against_measurements": {"summary": "Against measurements on dense films and bulk glasses of oxides and oxynitrides, this method's mean error, and its root-mean-square error in a change, were: density 1% low and 5% (45 cases); Young's modulus 18% low and 21% (29 cases); index 1% high and 3% (34 cases); dielectric constant κ 3% low and 37% (76 cases); Tauc gap 13% low and 23% (31 cases, and 1 with no value). Over amorphous materials of all sorts, they were 1% high and 2% for 50 bond lengths, and 1% high and 13% for 53 coordination numbers. No formation energy or thermal conductivity was compared.", "properties": {"density": {"bar": "met", "least_change_taken_as_resolved": "12%"}, "Young's modulus": {"bar": "missed, with an error in a change of 21% (23% among films), against a bar of 11% and 64% for predicting no change", "least_change_taken_as_resolved": "26%"}, "refractive index": {"bar": "missed, with an error in a change of 4.1% among films, against a bar of 3.5% and 19% for predicting no change", "least_change_taken_as_resolved": "7%"}, "dielectric constant κ": {"bar": "missed, with an error in a change of 37% (45% among films), against a bar of 15% and 90% for predicting no change", "least_change_taken_as_resolved": "57%"}, "Tauc gap": {"bar": "missed, with an error in a change of 23%, against a bar of 9% and 39% for predicting no change", "least_change_taken_as_resolved": "26%"}, "mean bond length": {"bar": "missed, with an error in a change of 2.7% among films, against a bar of 2% and 22% for predicting no change", "least_change_taken_as_resolved": "4%"}, "mean coordination number": {"bar": "missed, with an error in a change of 13% (15% among films), against a bar of 10% and 69% for predicting no change", "least_change_taken_as_resolved": "17%"}}}, "atoms_in_the_cell": {"Al": 12, "Hf": 13, "O": 62, "Si": 9}, "density_g_per_cm3": 5.551, "youngs_modulus_gpa": 126.041, "mean_coordination": 5.0, "mean_bond_length_angstrom": 1.904, "formation_energy_ev_per_atom": -3.318, "bulk_modulus_gpa": 111.178, "shear_modulus_gpa": 48.069, "failures": [], "structure_from_the_learned_potential": {"cubic_cell_side_angstrom": 10.553, "positions_angstrom": {"Al": [[1.328, 5.988, 1.278], [7.09, 1.208, 3.261], [9.642, 0.401, 9.748], [10.037, 1.653, 2.293], [8.856, 4.263, 5.729], [4.589, 1.623, 1.53], [0.567, 3.042, 6.455], [0.25, 5.899, 7.202], [7.704, 5.941, 0.821], [9.71, 9.437, 6.369], [1.375, 5.406, 4.523], [2.238, 0.873, 9.694]], "Hf": [[7.491, 2.571, 0.117], [7.642, 1.782, 6.933], [4.779, 5.015, 0.83], [7.566, 4.85, 8.333], [0.31, 3.561, 9.605], [4.556, 3.04, 8.001], [8.633, 8.126, 8.811], [5.015, 0.708, 5.204], [6.006, 10.542, 9.186], [1.261, 8.447, 9.237], [4.438, 6.43, 8.282], [6.618, 7.995, 6.249], [2.733, 8.077, 5.981]], "O": [[6.823, 6.793, 4.682], [6.358, 6.342, 7.719], [9.603, 9.358, 2.056], [1.532, 1.633, 6.417], [2.236, 9.004, 2.262], [9.426, 2.73, 6.541], [1.26, 4.484, 0.435], [5.974, 9.588, 5.345], [2.868, 4.554, 4.531], [4.28, 3.336, 1.524], [4.153, 4.839, 6.857], [8.786, 9.442, 10.408], [9.05, 4.991, 1.38], [3.044, 6.308, 1.813], [5.526, 4.518, 4.436], [9.002, 0.976, 3.568], [1.005, 9.431, 6.271], [6.526, 9.295, 0.462], [3.074, 0.789, 0.948], [8.19, 6.408, 9.675], [4.254, 2.638, 5.862], [2.278, 10.305, 8.289], [1.115, 7.371, 0.279], [8.622, 8.08, 6.806], [7.899, 7.486, 1.566], [8.369, 4.821, 3.974], [10.546, 7.12, 8.42], [10.163, 9.628, 8.494], [5.145, 1.01, 3.141], [10.29, 3.236, 2.878], [6.831, 1.594, 5.015], [4.245, 4.705, 9.383], [6.678, 4.6, 0.043], [9.356, 1.567, 0.641], [5.538, 1.012, 7.446], [7.272, 3.889, 6.47], [0.465, 5.717, 2.963], [3.118, 7.507, 4.121], [6.765, 8.928, 8.291], [3.262, 10.204, 5.844], [4.663, 8.328, 1.948], [8.922, 3.69, 9.437], [2.649, 7.469, 8.094], [7.933, 1.025, 9.104], [5.755, 1.379, 0.165], [8.706, 0.256, 6.6], [6.315, 5.589, 2.249], [6.462, 3.089, 8.646], [1.278, 6.576, 5.879], [0.92, 4.264, 7.795], [7.261, 2.46, 2.066], [9.114, 5.449, 7.024], [7.422, 9.918, 2.763], [0.581, 1.623, 9.35], [0.969, 0.779, 2.495], [1.202, 10.116, 0.068], [5.035, 7.0, 10.278], [3.266, 2.128, 9.053], [9.485, 9.06, 4.667], [4.565, 7.616, 6.536], [4.358, 9.475, 9.898], [0.181, 4.333, 5.268]], "Si": [[9.655, 4.666, 2.795], [8.06, 9.046, 1.324], [5.113, 8.494, 0.399], [4.208, 4.198, 5.316], [1.834, 10.396, 1.569], [6.691, 5.469, 3.82], [9.012, 9.887, 3.445], [3.269, 7.788, 2.551], [1.962, 0.146, 6.739]]}}, "structure_relaxed_by_dft": {"cubic_cell_side_angstrom": 10.517, "positions_angstrom": {"Al": [[1.34, 5.962, 1.281], [7.066, 1.209, 3.249], [9.616, 0.397, 9.706], [10.01, 1.659, 2.292], [8.825, 4.248, 5.703], [4.563, 1.617, 1.519], [0.56, 3.041, 6.436], [0.246, 5.886, 7.199], [7.659, 5.911, 0.82], [9.671, 9.407, 6.373], [1.361, 5.397, 4.508], [2.24, 0.856, 9.668]], "Hf": [[7.471, 2.564, 0.109], [7.595, 1.789, 6.905], [4.743, 4.993, 0.823], [7.538, 4.84, 8.306], [0.313, 3.532, 9.586], [4.536, 3.046, 7.972], [8.58, 8.098, 8.788], [4.986, 0.71, 5.175], [5.962, 0.002, 9.138], [1.256, 8.42, 9.201], [4.422, 6.425, 8.253], [6.598, 7.974, 6.22], [2.717, 8.051, 5.969]], "O": [[6.799, 6.77, 4.658], [6.337, 6.33, 7.688], [9.592, 9.305, 2.058], [1.526, 1.632, 6.39], [2.243, 8.968, 2.278], [9.389, 2.71, 6.523], [1.283, 4.462, 0.437], [5.967, 9.566, 5.306], [2.847, 4.541, 4.495], [4.243, 3.322, 1.528], [4.129, 4.847, 6.823], [8.78, 9.405, 10.377], [9.023, 4.969, 1.356], [3.06, 6.273, 1.807], [5.501, 4.501, 4.41], [8.975, 0.98, 3.564], [0.999, 9.392, 6.257], [6.518, 9.272, 0.449], [3.055, 0.775, 0.945], [8.145, 6.38, 9.648], [4.23, 2.634, 5.841], [2.28, 10.255, 8.262], [1.157, 7.347, 0.287], [8.595, 8.034, 6.782], [7.857, 7.451, 1.565], [8.337, 4.805, 3.949], [10.491, 7.096, 8.419], [10.116, 9.603, 8.436], [5.125, 0.999, 3.117], [10.271, 3.237, 2.869], [6.797, 1.606, 4.99], [4.237, 4.684, 9.342], [6.65, 4.567, 0.027], [9.349, 1.569, 0.635], [5.508, 1.008, 7.4], [7.236, 3.881, 6.429], [0.464, 5.716, 2.948], [3.124, 7.454, 4.123], [6.724, 8.9, 8.254], [3.253, 10.167, 5.818], [4.673, 8.302, 1.963], [8.896, 3.672, 9.394], [2.625, 7.429, 8.059], [7.896, 1.01, 9.088], [5.72, 1.382, 0.158], [8.632, 0.239, 6.574], [6.29, 5.563, 2.222], [6.447, 3.064, 8.596], [1.264, 6.553, 5.87], [0.92, 4.252, 7.781], [7.248, 2.462, 2.058], [9.081, 5.425, 7.01], [7.411, 9.889, 2.746], [0.584, 1.603, 9.297], [0.966, 0.775, 2.507], [1.182, 10.077, 0.072], [5.031, 6.972, 10.252], [3.26, 2.104, 9.02], [9.473, 9.029, 4.665], [4.556, 7.625, 6.532], [4.327, 9.436, 9.874], [0.166, 4.324, 5.247]], "Si": [[9.623, 4.661, 2.779], [8.043, 9.009, 1.326], [5.108, 8.467, 0.409], [4.184, 4.191, 5.291], [1.816, 10.348, 1.575], [6.668, 5.445, 3.796], [8.998, 9.854, 3.442], [3.277, 7.75, 2.556], [1.956, 0.146, 6.716]]}}, "run_times": ["melt and quench on the learned potential PET-MAD-S 1.6 (with VASP's single points, to correct its pressure), 6 runs (96 to 104 atoms): 4,236 to 12,791 s each on 4 vCPUs (AMD EPYC, Intel Xeon).", "r²SCAN+rVV10 relaxation in VASP, 6 runs (96 to 104 atoms): 194 to 612 s each on 16 vCPUs (AMD EPYC, Intel Xeon).", "r²SCAN response to a field in VASP, 4 runs (101 to 104 atoms): 1,368 to 1,709 s each on 16 vCPUs (AMD EPYC).", "r²SCAN+rVV10 force constants in VASP, 4 runs (101 to 104 atoms): 686 to 754 s each on 16 vCPUs (AMD EPYC).", "r²SCAN+rVV10 elastic constants in VASP, 6 runs (96 to 104 atoms): 592 to 1,403 s each on 16 vCPUs (AMD EPYC, Intel Xeon).", "HSE06 levels in VASP, 4 runs (101 to 104 atoms): 127 to 223 s each on 16 vCPUs (AMD EPYC, Intel Xeon).", "r²SCAN optical spectrum in VASP, 4 runs (101 to 104 atoms): 359 to 727 s each on 16 vCPUs (AMD EPYC, Intel Xeon)."]}